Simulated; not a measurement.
{"formula": "ScZr2Zn", "space_group": "Immm", "property": "electric field gradients and quadrupole couplings", "method": {"name": "r²SCAN", "program": "dft", "known_error": "In our tests on 74 crystals, 83 quadrupole couplings of various elements lay typically 10% from the measured ones, and within 25% four times in five, though small ones can be far off."}, "notes": ["The gradients are for atoms at rest. Vzz is the tensor's principal value of largest size. A coupling is the size of eQVzz/h, for the isotope's tabulated quadrupole moment Q (Stone, IAEA, INDC(NDS)-0833, 2021)."], "caution": "Some of these results are doubtful; see the notes after them.", "structure": {"cell": {"a": 3.345, "b": 4.845, "c": 10.493}, "sites": [["Sc", "2a", 0, 0, 0], ["Zr", "4j", 0.5, 0, 0.2832], ["Zn", "2c", 0.5, 0.5, 0]], "relaxed_in": "r²SCAN", "starting_structure": "a calculated one from the Alexandria database"}, "values": {"sites": {"Sc": {"Vzz_1e21_V_per_m2": -2.59, "asymmetry": 0.41, "Vzz_axis": "along c", "isotope": "45Sc", "quadrupole_coupling_size_MHz": 13.8, "highest_NQR_line_MHz": 2.9}, "Zr": {"Vzz_1e21_V_per_m2": 8.2, "asymmetry": 0.42, "isotope": "91Zr", "quadrupole_coupling_size_MHz": 34.9, "highest_NQR_line_MHz": 10.1}, "Zn": {"Vzz_1e21_V_per_m2": -1.08, "asymmetry": 0.92, "isotope": "67Zn", "quadrupole_coupling_size_MHz": 3.19, "highest_NQR_line_MHz": 0.854}}}, "ground_state": {"method": "r²SCAN", "program": "dft", "energy_above_hull_meV_per_atom": 79, "magnetic_order": "none"}, "notes_on_the_results": {"notes": ["At Zr and Zn, a coarser mesh of k-points may change the gradient by up to a quarter, or by 0.04 × 10²¹ V/m² where it is small.", "Where the asymmetry is near 1, Vzz's sign and axis say little."]}, "run_times": {"this_property": ["r²SCAN single point with electric field gradients, 2 runs (4 atoms): 9 s (4,608 k-points) and 33 s (11,979 k-points) on 16 vCPUs (Intel Xeon)."]}}